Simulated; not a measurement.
{"formula": "ZnPdF4", "space_group": "I-4", "property": "refractive index and optical absorption", "method": {"name": "r²SCAN by independent particles, moved to HSE06's gap, without excitons, local fields, phonons or spin–orbit coupling", "program": "dft", "known_error": "In our tests on 54 crystals with direct gaps over 1.2 eV, it missed the refractive index measured below the gap by 3% on average, while Abbe numbers were about a quarter too high, and absorption near the edge was often only half the measured."}, "notes": ["If this gap lies between the filled and the empty d levels of Pd, excitations within that shell can absorb light far below it.", "The onsets share the error of HSE06's gap. We have no test on such crystals, and in our tests on nine compounds of Pd, Pt or Ir without moments, none an oxide, fluoride or chloride, HSE06 missed the measured gap by 0.3 eV on average, either way.", "Coordinates of k are in the reciprocal axes of the conventional cell."], "caution": "Some of these results are doubtful; see the notes after them.", "structure": {"cell": {"a": 6.971, "c": 3.291}, "sites": [["Zn", "2a", 0, 0, 0], ["Pd", "2c", 0, 0.5, 0.25], ["F", "8g", 0.0757, 0.2269, 0.2836]], "relaxed_in": "r²SCAN", "starting_structure": "a calculated one from the Alexandria database"}, "values": {"refractive_index_at_long_wavelengths": 1.68, "electronic_permittivity": 2.83, "refractive_index_at_589_nm": 1.71, "refractive_index_at_589_nm_by_polarisation": {"across c": 1.75, "along c": 1.63}, "birefringence_at_long_wavelengths": 0.105, "birefringence_at_589_nm": 0.119, "abbe_number": 28, "onset_of_direct_absorption_at_1_per_μm_eV": 3.15, "onset_above_band_gap_eV": 0.55, "onset_of_direct_absorption_at_10_per_μm_eV": 4.26, "direct_absorption_at_589_nm_per_μm": 0, "efficiency_of_an_ideal_solar_cell_0.5_μm_thick_by_direct_absorption_percent": 1.7}, "ground_state": {"method": "r²SCAN", "program": "dft", "energy_above_hull_meV_per_atom": 126, "magnetic_order": "none"}, "notes_on_the_results": {"notes": ["Every transition is moved up by 1.89 eV, which makes the least direct gap 3.05 eV, as in HSE06. The band gap in HSE06 is 2.59 eV, and without phonons nothing is absorbed between the two.", "The transition across r²SCAN's least direct gap, at a point near k = (0, 0, 0.52), is forbidden or nearly so: its Kane energy 2|p|²/m is under 0.01 eV. No transition at that point up to 3.0 eV higher has a mean Kane energy of 1 eV.", "The polarisations' onsets lie close together: their spread, from where one reaches 1 per μm to where all do, is 0.02 eV.", "Up to 10 eV, the mean ε₂, smoothed by 0.1 eV, has peaks of 0.92 at 4.4 eV, 3.2 at 6.7 eV, 4.2 at 7.2 eV and 5.0 at 7.9 eV.", "Sunlight (AM1.5G) offers 5.1 mA/cm² above the band gap of 2.59 eV, of which a film 500 nm thick on a mirror, with no reflection at its front, absorbs 0.8 by direct transitions. With only the radiative loss of a perfect absorber with that gap, a film's efficiency would be 1.7%. With so indirect a gap a real film also absorbs with a phonon's help, as silicon does, and could be far more efficient. That is as uncertain as the absorption near the edge.", "The shift exceeds the gap that it corrects, so the strength of the absorption near the edge is uncertain.", "The remaining notes are on the crystal's structure and ground state.", "The crystal's relaxation moved far from the starting structure.", "In our tests on compounds of Rh, Ir, Pd, Pt or Au with oxygen or a halogen, so narrow a gap in r²SCAN was typically 45 to 65% narrower than HSE06's, which may itself be too wide."]}, "run_times": {"this_property": ["HSE06 single point with band energies (6 atoms, 192 k-points, bands at 1 k-point): 12 s on 16 vCPUs (AMD EPYC).", "r²SCAN single point with independent-particle optics (6 atoms, 375 k-points, 53 bands, k·p interpolation between the k-points): 33 s on 4 vCPUs (AMD EPYC).", "r²SCAN single point with independent-particle optics (6 atoms, 375 k-points, 1 k-point for the optics, 14 empty bands): 11 s on 4 vCPUs (AMD EPYC).", "Together these used 6.1 vCPU-minutes."]}}